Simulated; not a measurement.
{"formula": "Ca11Al14O32", "space_group": "C2", "property": "point defect", "of": {"defect": "interstitial Ca"}, "method": {"name": "r²SCAN supercell at one k-point, searched from several starting structures in PBEsol, corrected for its size, and set against HSE06's band edges", "program": "VASP 6.6.1, with our DFT code for the band edges and the permittivity, and pydefect 0.10.1 for the correction", "known_error": "This sort of defect wasn't checked systematically, but donors' levels deeper than 0.1 eV were 0.4 eV from measured ones on average, and anion vacancies' 0.6 eV; formation energies were 0.5 eV off for Schottky and Frenkel pairs, nearly all in halides, and a like calculation of neutral oxygen vacancies was 0.8 eV off."}, "notes": ["Charges from +2 to 0 were calculated, in a supercell of 57 atoms whose images lie 10.4 Å apart. There, at one mean-value k-point, away from Γ, VASP relaxed six defect structures with PBEsol, and then, with r²SCAN, the best at each charge that the defect held. A relaxation stops, often at its first step in the second functional, once it is predicted to gain under 4 meV more in the first or 8 meV in the second, and that gain is counted. One that runs out of steps may have up to 50 meV left. The size correction (after Kumagai and Oba) uses a static permittivity of 5.8 to 6.3 by axis.", "O₂ is taken as no richer than at 1000 K and 1 bar, and all else is at 0 K.", "The remaining notes are on the crystal's structure and ground state.", "The gap in r²SCAN is typically 20 to 30% too narrow, by our tests."], "caution": "Some of these results are doubtful; see the notes after them.", "structure": {"cell": {"a": 16.972, "b": 11.986, "c": 11.945, "beta": 134.74}, "sites": [["Ca", "2a", 0, 0, 0], ["Ca", "2a", 0, 0.4742, 0], ["Ca", "2b", 0, 0.7275, 0.5], ["Ca", "4c", 0.1124, 0.8637, 0.8609], ["Ca", "4c", 0.1338, 0.3558, 0.3882], ["Ca", "4c", 0.2477, 0.1111, 0.6321], ["Ca", "4c", 0.2499, 0.6098, 0.8871], ["Al", "2a", 0, 0.7359, 0], ["Al", "2b", 0, 0.9886, 0.5], ["Al", "4c", 0.017, 0.5936, 0.2498], ["Al", "4c", 0.0176, 0.1269, 0.2868], ["Al", "4c", 0.1255, 0.3592, 0.8735], ["Al", "4c", 0.2263, 0.8772, 0.2124], ["Al", "4c", 0.2325, 0.8434, 0.7496], ["Al", "4c", 0.2492, 0.6098, 0.6251], ["O", "4c", 0.0325, 0.2602, 0.7382], ["O", "4c", 0.0434, 0.4652, 0.8492], ["O", "4c", 0.0556, 0.6449, 0.1548], ["O", "4c", 0.0622, 0.0582, 0.4525], ["O", "4c", 0.0644, 0.6787, 0.748], ["O", "4c", 0.0683, 0.0458, 0.8844], ["O", "4c", 0.0948, 0.8274, 0.034], ["O", "4c", 0.1008, 0.8968, 0.6555], ["O", "4c", 0.1475, 0.5534, 0.436], ["O", "4c", 0.1497, 0.1633, 0.3613], ["O", "4c", 0.1805, 0.4235, 0.2456], ["O", "4c", 0.1918, 0.0145, 0.2232], ["O", "4c", 0.1926, 0.7106, 0.6571], ["O", "4c", 0.2148, 0.4128, 0.8607], ["O", "4c", 0.2174, 0.3052, 0.0659], ["O", "4c", 0.2189, 0.2957, 0.6302]], "relaxed_in": "r²SCAN", "starting_structure": "a calculated one from the Materials Project"}, "values": {"host_band_gap_eV": 4.9, "stable_charges": [2, 1, 0], "further_charges_may_be_stable": true, "transition_levels": [{"charges": "+2/+1", "above_valence_band_eV": 4.27, "below_conduction_band_eV": 0.63}, {"charges": "+1/0", "above_valence_band_eV": 4.79, "below_conduction_band_eV": 0.11, "kind": "probably a shallow donor"}], "formation_energy_with_fermi_level_at_valence_band_top_eV": {"+2": -9.41, "+1": -5.14, "0": -0.35}, "formation_energy_with_fermi_level_in_mid_gap_eV": -4.51, "growth_for_these_energies": {"favours_the_defect": "most", "chemical_potentials_from_elements_at_0_K_eV": {"Ca": -0.94}, "in_equilibrium_with": ["the phases into which the crystal would decompose, in its place", "solid Ca₅Al₆O₁₄ from the Materials Project", "solid CaAl₂ from the Materials Project"]}, "opposite_growth": {"chemical_potentials_from_elements_at_0_K_eV": {"Ca": -5.39}, "in_equilibrium_with": ["the phases into which the crystal would decompose, in its place", "O₂ gas at 1000 K and 1 bar", "solid CaAl₂O₄ from the Materials Project"], "adds_to_formation_energy_eV": 4.45}, "unpaired_electrons": {"+2": 0, "+1": 1, "0": 0}}, "ground_state": {"method": "r²SCAN", "program": "our DFT code", "energy_above_hull_meV_per_atom": 14, "magnetic_order": "none"}, "notes_on_the_results": {"notes": ["Its formation energy is below zero at every Fermi level, so either the crystal takes up this defect in bulk, or a competing phase that would limit it isn't listed.", "Aligned by the mean electrostatic potential, HSE06's valence-band top lies 0.75 eV below r²SCAN's, and its conduction-band bottom 0.33 eV above r²SCAN's, whose gap is 3.82 eV with the supercell's settings. Unless it is said below, a deep level stays put while those edges move, so its depth changes by that edge's shift.", "At a charge of +1 and 0 the electron has a wide orbital made of the band's own states, so that electron's energy is counted from the conduction-band bottom, and moves with it from r²SCAN to HSE06.", "At a charge of +2, it has 6 O at 2.37 to 2.49 Å. At a charge of +1, with one unpaired electron, it has 6 O at 2.37 to 2.49 Å. At a charge of 0, it has 6 O at 2.37 to 2.49 Å.", "These energies put the crystal 14 meV per atom above its competing phases of other formulas, which is within the functional's error, so it is taken as level with them, which narrows the chemical potentials' range or fixes them. From its element at 0 K, whatever else that would form, it costs 0.94 eV less.", "The following capture's numbers are only for information, and aren't settled, since a carrier has a wide orbital, which so small a cell confines. At a charge of +1 the defect can capture a hole from the valence-band top, which frees 4.27 eV. The atoms then move, by 0.3 amu^½ Å in mass-weighted distance, and give 0.31 eV to phonons, so the emission peaks at 3.96 eV. Of that relaxation, 0.29 eV is the correction for the cell's size, mostly for the ions' polarisation beyond it. The motion and its forces are only those within the cell. They relax too little within the cell for the phonons' energy to be told from noise, but by a classical estimate the band is 0.30 eV wide at half its height at 300 K. As it came, that energy is 50 meV, for a Huang–Rhys factor of 6.1, which is only for information. The two states' parabolas cross 12.8 eV up, which is the classical barrier to capture without light. Any error in HSE06's gap passes into these energies.", "No run was made at a negative charge, since the search stops where PBEsol shows no level of the defect's own for more electrons, so such a state isn't ruled out.", "The level (+1/0) is probably shallow, since nearly all of its depth is the correction for the cell's size. The size correction reaches 1.8 eV, so the energy at a charge of +2 is less sure. Only its likeliest places were calculated, so a lower one may have been missed. Only the nearest neighbours are listed, so longer bonds may be left out. HSE06 often makes so wide a gap too narrow, by a few tenths of an eV or, in the widest, by over 2 eV, so levels may lie further from one edge or both than is given, and one just inside the true gap may be missed. The edges' error also passes into the formation energies of charged states, and of those with a shallow or localised carrier."]}, "run_times": {"this_property": ["Our DFT code, r²SCAN single point (57 atoms, 16 k-points): 16 s on 16 vCPUs (AMD EPYC).", "Our DFT code, HSE06 single point (57 atoms, 2×2×2 k-mesh): 3.5 min on 32 vCPUs (AMD EPYC).", "Our DFT code, r²SCAN single point with band energies (57 atoms, 3×3×3 k-mesh, bands at 4 k-points): 28 s on 16 vCPUs (AMD EPYC).", "Our DFT code, r²SCAN DFPT Γ-point phonons, permittivity and Born charges with their ground state (57 atoms, 16 k-points, further k-points of its own for the field's response): 6.4 min on 16 vCPUs (AMD EPYC).", "pydefect, finite-size charge corrections, 8 runs: 1 to 2 s each on 4 vCPUs (AMD EPYC), summing to 15 s.", "Its runs, timed or not, include those on the perfect crystal, and any on an element, but not those behind its hull of competing phases."]}}